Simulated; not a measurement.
{"kind": "the pinning of a ferroelectric domain wall by a point defect", "material": "AlN", "phase": "wurtzite (P6₃mc), whose non-polar parent has flat hexagonal layers. That phase is assumed, and needn't be the stable one, nor switch in practice", "condition": "on its own relaxed lattice", "wall": "180° wall on (21-30), an IDB* with a kink every 2½ cells, whose step moves those kinks", "defect": "C in place of N, with a charge of −1", "site": "at (0.667, 0.333, 0) of the non-polar parent's cell", "method": "Plane-wave PAW DFT at 0 K, with no applied field and no zero-point energy, in our DFT code, whose builds are named with the runs below. The main method is r²SCAN+rVV10, on whose forces the structures were relaxed. The periodic cell has 324 sites and two walls, and is 27 Å long. Its vectors are held at the clean cell's, midway through a step. The defect repeats every 8.2 Å along the wall, one to 123 Å², and every energy is for that area. A uniform background balances its charge, with no correction. Its images make a charged sheet, whose field can attract a wall that is more polarisable than a domain. One wall was put at 8 places, 1.0 Å apart. At each, the defect began on its own site, wherever the switching had carried that, and its diffusion wasn't searched. Deep in a domain the defect lies 8.5 Å or more from either wall. Each time DFT relaxed it, the learned potential PET-MAD then relaxed 11 shaken copies, and DFT tried the lowest other forms that it found, and those from the wall's other places, if any. A wall's stated distance leaves out any slide or lean of under a fifth of a step. At its lowest place, the host's moves and any empty site count from a clean cell whose wall lies only about there, which can shift them by 0.1 Å or more. A climbing elastic band joins each place to the next. It began on the clean wall's path, and on another too where PET-MAD found a lower one from other orders of the moving rows. The values in r²SCAN, PBEsol, LDA and HSE06 are single points on the main method's structures, stretched to each one's own lattice, which tend to agree better than separate relaxations would. Our DFT code's energies are on a shifted 2×2×1 k-mesh, at a cutoff of 540 eV (510 in HSE06). Its search for lower electronic states was on for each of those points, which were closed shells, without spin.", "numerical_checks": "For 55 cases in AlN, GaN and ZnO, a cell of 1.5 or 2 times the area, with longer columns, changed 54 bindings by 0.012 eV on average (7% of their mean size, and 0.15 eV at most, though some under 0.04 eV rose by half or more), and one by 0.22 eV, or 46% (GaN's N vacancy with a charge of +3, which took another form in the wider cell). But the barrier through the defect, less the clean wall's, fell in 46 of the 47 that have one, on average by about 100% of its mean size, and in nine enough to change its sign. For three defects in PbTiO₃, at 2.25 times the area, those two changes were 27% and 87%. For six at HfO₂'s Pbca wall, at twice the area, they were 7% and 104%, and for a charged vacancy the second changed sign. At another of HfO₂'s (010) walls three bindings fell by 8 to 38%, most for a charged vacancy that had held the wall partway through a step. So barriers, and such bindings, hold only for the cell that is named. Other walls of fluorites, and the niobates, hadn't been compared so. In 16 cases VASP's bindings on the same structures differed by 4% on average. Three times as many shaken copies changed none of 15 defects in AlN, HfO₂ and PbTiO₃ by over 1 meV, but shakes can miss a lower form altogether. Only fluorites can have had such starts, and the method says if they did. ", "series": ["The 180° wall on (21-30), an IDB* with a kink every 2½ cells, whose step moves those kinks, in AlN, on its own relaxed lattice, with a defect at (0.667, 0.333, 0) of the non-polar parent's cell, in a supercell of 324 sites, changing the defect", "The 180° wall on (21-30), an IDB* with a kink every 2½ cells, whose step moves those kinks, in AlN, with C in place of N, with a charge of −1, at (0.667, 0.333, 0) of the non-polar parent's cell, changing the cell's width"], "lab_check": "No measured barrier or binding energy was found, nor any directly measured wall energy, so those are unchecked. The main method met five of six marks on walls' structure and gap, which were set beforehand. At GaN's (10-10) wall one domain's Ga layers lie 7.5 pm along c from the other's N layers, against a measured 8 ± 1 (7% less), and the wall expands by 4.7 pm, against 0 ± 4, which is the miss (1.7% of the planes' spacing; Labat et al., doi:10.1021/acsnano.5b03857). That plane is lower than (11-20), as is seen. The gap there is unchanged within 0.4%, where luminescence suggests a fall of 0.55% (arXiv:1607.04036). That met its mark only barely, so small changes of a gap shouldn't be trusted. In GaN with 31% Sc, the steps between facing columns are 2% larger for the metals, and 15% smaller for N, than those imaged in a film that its authors modelled at that share (arXiv:2312.08645).", "frame": "The wall lies in the xy plane, with the domain A above it and B below, and a step moves it upwards, so that B grows. From the non-polar parent, A's cations are shifted against its anions towards +x, and B's towards −x, and at a 90° wall both towards +z as well. A row is a line of atoms along x.", "meanings": "The binding energy is how far the lowest of the wall's places lies below the defect deep in the domain that it prefers. It's about zero or negative for a defect that repels the wall. The highest climb is the largest rise from any place to a later one as the wall passes, where steps beyond those calculated are taken to have the clean barrier.", "binding_energy_eV": {"r²SCAN+rVV10": 0.016, "r²SCAN": 0.015, "PBEsol": 0.01, "LDA": 0.012, "HSE06": 0.012}, "energy_deep_in_B_less_that_deep_in_A_eV": {"r²SCAN+rVV10": 0.0, "r²SCAN": 0.0, "PBEsol": 0.0, "LDA": 0.0, "HSE06": 0.0}, "clean_wall's_barrier_eV": {"r²SCAN+rVV10": 1.518, "r²SCAN": 1.519, "PBEsol": 1.397, "LDA": 1.448, "HSE06": 1.497}, "barrier_of_the_step_through_the_defect_upwards_and_downwards_eV": {"r²SCAN+rVV10": [1.088, 1.089], "r²SCAN": [1.104, 1.105], "PBEsol": [0.985, 0.985], "LDA": [1.021, 1.022], "HSE06": [1.083, 1.084]}, "highest_climb_to_pass_the_defect_upwards_and_downwards_eV": {"r²SCAN+rVV10": [1.549, 1.534], "r²SCAN": [1.553, 1.538], "PBEsol": [1.421, 1.411], "LDA": [1.471, 1.46], "HSE06": [1.529, 1.517]}, "agreement": "Every method puts the defect's binding energy to the wall within 0.02 of zero. The methods agree on the sign of the barrier of the step through the defect, as the mean of its two directions, less the clean wall's, and span 4% of the largest value. The methods agree on the sign of the highest climb to pass the defect, in the harder direction, less the clean wall's barrier, and span 32% of the largest value.", "as_the_wall_passes": {"states": ["defect deep in A", "wall 3.7 Å below the defect", "top of band 1", "wall 2.7 Å below the defect", "top of band 2", "wall 1.7 Å below the defect", "top of band 3", "wall 0.7 Å below the defect", "top of band 4", "wall 0.3 Å above the defect", "top of band 5", "wall 1.4 Å above the defect", "top of band 6", "wall 2.4 Å above the defect", "top of band 7", "wall 3.4 Å above the defect", "defect deep in B"], "energies_eV": {"r²SCAN+rVV10": [0.0, 0.005, 1.48, -0.01, 1.469, -0.016, 1.434, 0.039, 1.127, 0.038, 1.534, 0.058, 1.482, 0.002, 1.526, 0.018, 0.0], "r²SCAN": [0.0, 0.005, 1.479, -0.01, 1.468, -0.015, 1.434, 0.045, 1.149, 0.044, 1.538, 0.064, 1.48, 0.003, 1.527, 0.018, 0.0], "PBEsol": [0.0, 0.006, 1.366, -0.006, 1.359, -0.01, 1.326, 0.035, 1.019, 0.034, 1.411, 0.051, 1.37, 0.004, 1.405, 0.017, 0.0], "LDA": [0.0, 0.006, 1.415, -0.007, 1.406, -0.012, 1.372, 0.032, 1.052, 0.031, 1.459, 0.05, 1.416, 0.003, 1.457, 0.018, 0.0], "HSE06": [0.0, 0.005, 1.459, -0.008, 1.45, -0.012, 1.417, 0.046, 1.129, 0.045, 1.517, 0.064, 1.464, 0.004, 1.504, 0.017, 0.0]}}, "in_r²SCAN+rVV10": {"clean_wall_energy_mJ_per_m2": 292, "single_domain": {"lattice_Å": {"a": 3.104, "c": 4.973}, "change_of_polarisation_as_the_wall_passes_by_Berry_phases_µC_per_cm2": 269.7}, "deep_in_A": {"C in place of N": {"distances_to_the_nearest_counter_ions_Å": [1.88, 1.89, 1.89, 1.91, 2.97], "Bader_charge": -3.09}, "furthest_move_of_a_host_atom": "Al, by 0.08 Å"}, "deep_in_B": {"C in place of N": {"distances_to_the_nearest_counter_ions_Å": [1.89, 1.89, 1.89, 1.91, 2.97], "Bader_charge": -3.09}, "furthest_move_of_a_host_atom": "Al, by 0.08 Å"}, "at_the_lowest_of_the_wall's_places": {"C in place of N": {"distances_to_the_nearest_counter_ions_Å": [1.87, 1.88, 1.89, 1.9, 2.99], "Bader_charge": -3.1}, "furthest_move_of_a_host_atom": "N, by 0.07 Å"}}, "from_the_last_filled_level_to_the_first_empty_one_on_the_k-mesh_deep_in_A_deep_in_B_and_at_the_lowest_place_eV": {"about": "The charged sheet bends the bands across this cell, which can narrow these by 1 eV or more, and in a squat cell its images can widen them. So they're neither the crystal's gap nor a lone defect's level.", "r²SCAN+rVV10": [4.22, 4.23, 4.19], "HSE06": [4.92, 4.92, 4.89], "with_the_walls_and_no_defect": {"r²SCAN+rVV10": 5.4, "HSE06": 6.16}}, "structure_in_r²SCAN+rVV10": {"about": "The atoms within 3.9 Å of the defect at the lowest of the wall's places, in Å from it.", "atoms": ["C 0.000 0.000 0.000", "Al 0.567 -1.760 -0.306", "Al 0.572 1.189 -1.335", "Al 0.570 0.587 1.701", "Al -1.896 -0.005 -0.006", "Al 2.991 -0.005 -0.005", "N 2.492 0.596 1.729", "N 2.518 1.190 -1.373", "N 2.521 -1.788 -0.329", "N -2.548 -1.759 -0.301", "N -0.005 2.942 -1.017", "N -2.550 1.192 -1.333", "N -2.546 0.595 1.711", "N -0.023 2.360 2.069", "N -0.023 -2.970 1.027", "N -0.024 -0.587 3.091", "N 0.478 -2.364 -2.112", "N 0.472 0.594 -3.146", "Al -0.127 -1.153 -3.389", "Al 0.566 3.497 0.677", "Al -1.918 2.898 -0.988", "Al 0.557 -2.339 2.705", "Al -1.912 -2.927 1.006", "Al -1.918 -0.577 3.039", "Al -1.917 2.339 2.033"]}, "run_times": ["r²SCAN+rVV10 relaxation of the unit cell in our DFT code, with starts or steps proposed by the learned potential PET-MAD, and its Berry phases (4 atoms): 26 s on 8 vCPUs (AMD EPYC).", "r²SCAN+rVV10 relaxations and elastic bands of a clean wall in our DFT code, with starts or steps proposed by the learned potential PET-MAD (108 atoms): 710 s on 8 vCPUs (AMD EPYC).", "r²SCAN+rVV10 single points in our DFT code, with a search for lower electronic states (108 atoms): 142 s on 8 vCPUs (AMD EPYC).", "r²SCAN+rVV10 relaxations and elastic bands of the clean wall in the defect's cell, in our DFT code, with starts or steps proposed by the learned potential PET-MAD (324 atoms): 7,435 s on 16 vCPUs (AMD EPYC).", "r²SCAN+rVV10 relaxations of the defect with the wall at one place, in our DFT code, with starts or steps proposed by the learned potential PET-MAD, 10 runs (324 atoms): 194 to 515 s each on 16 vCPUs (AMD EPYC, AMD EPYC 9755, Intel Xeon).", "r²SCAN+rVV10 relaxations in our DFT code, where the defect's forms at the wall's places differed, from each other's: 15 s on 16 vCPUs (Intel Xeon).", "r²SCAN+rVV10 elastic bands of one step of the wall, in our DFT code, with starts or steps proposed by the learned potential PET-MAD, 7 runs (324 atoms): 1,949 to 5,492 s each on 16 vCPUs (AMD EPYC, Intel Xeon).", "r²SCAN+rVV10 single points in our DFT code, with a search for lower electronic states, 2 runs (324 atoms): 766 to 1,326 s each on 16 vCPUs (AMD EPYC).", "r²SCAN relaxation of the unit cell in our DFT code, with starts or steps proposed by the learned potential PET-MAD, and its Berry phases (4 atoms): 22 s on 8 vCPUs (AMD EPYC).", "r²SCAN single points in our DFT code, with a search for lower electronic states, 2 runs (324 atoms): 575 to 1,085 s each on 16 vCPUs (AMD EPYC).", "PBEsol relaxation of the unit cell in our DFT code, with starts or steps proposed by the learned potential PET-MAD, and its Berry phases (4 atoms): 20 s on 8 vCPUs (AMD EPYC).", "PBEsol single points in our DFT code, with a search for lower electronic states, 2 runs (324 atoms): 520 to 2,261 s each on 16 vCPUs (AMD EPYC, Intel Xeon).", "LDA relaxation of the unit cell in our DFT code, with starts or steps proposed by the learned potential PET-MAD, and its Berry phases (4 atoms): 17 s on 8 vCPUs (AMD EPYC).", "LDA single points in our DFT code, with a search for lower electronic states, 2 runs (324 atoms): 422 to 1,158 s each on 16 vCPUs (AMD EPYC, Intel Xeon).", "HSE06 relaxation of the unit cell in our DFT code, with starts or steps proposed by the learned potential PET-MAD (4 atoms): 19 s on 8 vCPUs (AMD EPYC).", "HSE06 single points in our DFT code, with a search for lower electronic states (324 atoms): 206 s on one H200.", "HSE06 single points in our DFT code, with a search for lower electronic states (324 atoms): 26,383 s on 16 vCPUs (Intel Xeon)."]}